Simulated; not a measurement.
{"title": "Ligand's removal by adsorbed hydrogen, on bare Ru(0001): first HBr dissociates at a bond to H; and in this step the two parts join again and leave", "sort": "ligand's removal by adsorbed hydrogen", "process": "Steps of this sort occur in the reducing step of a metal's deposition. These molecules and this surface are one of many combinations that were calculated for comparison, and need not be a working process.", "equation": "Br* + H* → HBr", "notation": "A star marks what is bound to the surface.", "surface": "bare Ru(0001), carrying the product of HBr → Br* + H*", "molecules": ["HBr, hydrogen bromide"], "series": [{"series": "on several surfaces: first HBr dissociates at a bond to H; and in this step the two parts join again and leave", "what_changes": "the surface", "here": "bare Ru(0001)"}, {"series": "on bare Ru(0001): first HL dissociates at a bond to H; and in this step the two parts join again and leave", "what_changes": "the ligand L", "here": "Br"}], "method": {"slab": "The slab was cut from the bulk crystal, with 4 atomic layers. The lowest 2 are held at the bulk's places. The cell has r²SCAN+rVV10's own lattice constants. For this record DFT relaxed all but the 32 held atoms of the slab's 66 (Ru₆₄HBr), in a periodic cell of 10.79 by 10.79 Å at 120° (1.01 nm²) that is 22.5 Å high.", "dft": "Plane-wave PAW DFT in our DFT code, with a cutoff of 510 eV (around which the plane waves fade out), a 3×3 mesh of k-points shifted from Γ by 0.5 and 0.5 of a step, Gaussian smearing of 0.2 eV and a dipole correction. Each gas is one molecule in a box, at the same cutoff. Structures were converged on r²SCAN+rVV10's own forces, to 0.03 eV/Å unless a doubt says otherwise, by our optimiser, in which a learned potential only chooses the next point. Each energy is then a single point with a search for lower electronic states, magnetic ones included. The values in rev-vdW-DF2 and RPBE are such single points on r²SCAN+rVV10's structures, and not those methods' own minima or saddles. RPBE has no dispersion term, so can put a state that dispersion binds, as it does a large adsorbed molecule, far too high.", "search": "Paths were searched with the potential PET-MAD (PET-MAD-S 1.6, learned from r²SCAN without spin), with D3(BJ) added. From 1 choice of reacting atoms it relaxed 189 poses with the bonds half made, tried to climb from 2 of them to saddles, and drove the bonds from 20 other starts, and found 18 paths, repeats included. A second learned potential made 65 further searches for saddles. 4 of the lowest paths were then tried in DFT. The record gives one that runs downhill from the gas if there is one, and otherwise the lowest, preferring those without side reactions. Each saddle has a negative curvature in DFT, and was followed down on both sides. A lower path, or another reaction altogether, may exist.", "zero_point_terms": "They are harmonic, from the vibrations of 8 atoms at and around the reacting bonds, with all the others held. Each is for r²SCAN+rVV10's own states, and needn't suit a method whose value is between others.", "warnings": "The optimiser's points go through the program's interface for dynamics, which can warn of a trajectory's energy whenever the search jumps to an unrelated structure. A real change of electronic state at a given structure shows against its single point, and is then listed as a doubt."}, "known_errors": ["Too few measurements were found to check this sort of step. Against the barrier to H₂'s desorption from Cu(111), derived from experiments, r²SCAN+rVV10 was 0.10 eV too high (11% of its size). On the same structures the error was 0.01 eV (1%) in rev-vdW-DF2, 0.01 eV (1%) in RPBE.", "In 97 random steps of this kind, searched with one potential, a second search with twice the tries found a path more than 0.1 eV lower, or one with no barrier, in 16, where barriers averaged 0.9 eV. Three slower ones hadn't ended, and neither search can find a mechanism that wasn't among its routes.", "On our structures, mostly of non-metals, VASP's single points repeated 133 of r²SCAN+rVV10's barriers to 0.008 eV on average (1% of their mean size), and 159 reaction energies to 0.012 eV (1%). A finer k-mesh moved such values by under 0.01 eV on average (under 1%), and by 0.17 eV at most.", "Energies are electronic ones, extrapolated to no smearing, with no zero-point, thermal or entropy terms and no spin–orbit coupling. They hold for this slab and coverage, and the slab's size wasn't varied for this case."], "reacting_bonds": {"site_and_mechanism": "from neighbouring sites", "bonds_to_form": ["H66–Br65"], "bonds_free_to_break_or_stay": ["H66–Ru51", "H66–Ru62", "H66–Ru63", "Br65–Ru55", "Br65–Ru56", "Br65–Ru60"]}, "outcome": "Three saddles were found on the path. The path's largest rise is from the surface before the step to the products apart.", "values": [{"quantity": "barrier", "definition": "The energy of saddle 3 less that of the surface before the step. It's the path's largest rise from a minimum to a later saddle.", "eV": {"r²SCAN+rVV10": 2.43, "rev-vdW-DF2": 2.23, "RPBE": 2.05}, "agreement": "The slab's 2 methods with dispersion span 0.20 eV, or 8% of r²SCAN+rVV10's value.", "zero_point_term_to_add_eV": {"r²SCAN+rVV10": -0.04}}, {"quantity": "reverse barrier", "definition": "The energy of saddle 2 less that of intermediate 2. It's the largest such rise on the way back from the path's end.", "eV": {"r²SCAN+rVV10": 0.17, "rev-vdW-DF2": 0.17, "RPBE": 0.13}, "agreement": "The slab's 2 methods with dispersion span 0.00 eV, or 0% of r²SCAN+rVV10's value.", "zero_point_term_to_add_eV": {"r²SCAN+rVV10": 0.0}}, {"quantity": "largest rise", "definition": "Each method's own largest rise from one state to a later one, between the reactants and the products, among the states that it calculated. In r²SCAN+rVV10 it's from the surface before the step to the products apart.", "eV": {"r²SCAN+rVV10": 3.0, "rev-vdW-DF2": 2.69, "RPBE": 2.05}, "agreement": "The slab's 2 methods with dispersion span 0.31 eV, or 10% of r²SCAN+rVV10's value.", "zero_point_term_to_add_eV": {"r²SCAN+rVV10": -0.03}}, {"quantity": "reaction energy", "definition": "The energy of the products apart less that of the surface before the step. It's negative where the step releases energy. The surface after was relaxed from this path's end, and may not be in its lowest form.", "eV": {"r²SCAN+rVV10": 3.0, "rev-vdW-DF2": 2.69, "RPBE": 1.97}, "agreement": "The slab's 2 methods with dispersion agree on the sign, and span 0.31 eV, or 10% of r²SCAN+rVV10's value. RPBE, without dispersion, has the same sign as r²SCAN+rVV10.", "zero_point_term_to_add_eV": {"r²SCAN+rVV10": -0.03}}, {"quantity": "reaction energy before anything leaves", "definition": "The energy of the path's end less that of the surface before the step.", "eV": {"r²SCAN+rVV10": 2.41, "rev-vdW-DF2": 2.22, "RPBE": 2.03}, "agreement": "The slab's 2 methods with dispersion agree on the sign, and span 0.19 eV, or 8% of r²SCAN+rVV10's value. RPBE, without dispersion, has the same sign as r²SCAN+rVV10.", "zero_point_term_to_add_eV": {"r²SCAN+rVV10": -0.01}}, {"quantity": "desorption energy of what leaves", "definition": "The energy of the products apart less that of the path's end. It includes the surface's relaxation afterwards, and no barrier to it was searched for.", "eV": {"r²SCAN+rVV10": 0.59, "rev-vdW-DF2": 0.47, "RPBE": -0.06}, "agreement": "The slab's 2 methods with dispersion agree on the sign, and span 0.12 eV, or 20% of r²SCAN+rVV10's value. RPBE, without dispersion, has the opposite sign to r²SCAN+rVV10.", "zero_point_term_to_add_eV": {"r²SCAN+rVV10": -0.03}}], "rate_constants": {"about": "log₁₀ of rates in s⁻¹ over one saddle at one site, by harmonic transition-state theory. Each takes its method's energies, and r²SCAN+rVV10's quantum vibrations of the atoms that the zero-point terms cover, with those under 50 cm⁻¹ raised to that. The spread is that of the methods with dispersion. It isn't the whole error, since tunnelling, other paths, anharmonic motion and the other atoms' entropy are left out. None is given where a barrier is too low for the theory, or from a molecule that the method binds by under 3kT. They haven't been checked against measurements, and aren't rates of growth or etching.", "tables": [{"of": "From the surface before the step over saddle 3. The products lie above this saddle, so the whole step can be far slower.", "rates": [{"celsius": 100, "log10_per_second": {"r²SCAN+rVV10": -18.4, "rev-vdW-DF2": -15.7, "RPBE": -13.4}, "spread_in_decades": 2.7}, {"celsius": 200, "log10_per_second": {"r²SCAN+rVV10": -11.4, "rev-vdW-DF2": -9.3, "RPBE": -7.5}, "spread_in_decades": 2.1}, {"celsius": 300, "log10_per_second": {"r²SCAN+rVV10": -6.9, "rev-vdW-DF2": -5.1, "RPBE": -3.6}, "spread_in_decades": 1.8}, {"celsius": 400, "log10_per_second": {"r²SCAN+rVV10": -3.7, "rev-vdW-DF2": -2.2, "RPBE": -0.9}, "spread_in_decades": 1.5}]}, {"of": "Backwards from intermediate 2 over saddle 2. The molecule can desorb instead, so this doesn't rank gases by how readily they react.", "rates": [{"celsius": 100, "log10_per_second": {"r²SCAN+rVV10": 10.1, "rev-vdW-DF2": 10.1, "RPBE": 10.6}, "spread_in_decades": 0.0}, {"celsius": 200, "log10_per_second": {"r²SCAN+rVV10": 10.6, "rev-vdW-DF2": 10.6, "RPBE": 11.0}, "spread_in_decades": 0.0}, {"celsius": 300, "log10_per_second": {"r²SCAN+rVV10": 10.9, "rev-vdW-DF2": 10.9, "RPBE": 11.2}, "spread_in_decades": 0.0}, {"celsius": 400, "log10_per_second": {"r²SCAN+rVV10": 11.1, "rev-vdW-DF2": 11.1, "RPBE": 11.4}, "spread_in_decades": 0.0}]}]}, "notes": ["A separate search over sites and conformers found no product of this equation alone that lies more than 0.05 eV below this path's."], "states": {"about": "All of these are r²SCAN+rVV10's, unless a key names another method. An atom's number is its place in the cell, and a bonded neighbour is any atom within about 1.3 times the sum of the covalent radii, which at a saddle can be a mere contact. Energies count from the surface before the step, with any arriving gas far away. An imaginary wavenumber is from DFT's curvature along a direction that the optimiser's model gave, so its size is a lower limit. Stiff vibrations are the harmonic ones above 1300 cm⁻¹, of the atoms around the reacting bonds alone. Where a molecule has no bound empty level, its LUMO is a state of its box. A d band's centre is taken from 10 eV below the Fermi level to 5 eV above. The dipole is the whole cell's, and is positive where its positive end is on top.", "in_order": [{"state": "the surface before the step", "is": "a minimum", "energy_eV": 0.0, "lengths_Å": {"H66–Br65": 4.77, "H66–Ru51": 1.88, "H66–Ru62": 1.9, "H66–Ru63": 1.91, "Br65–Ru55": 2.59, "Br65–Ru56": 2.59, "Br65–Ru60": 2.59}, "bonded_neighbours_Å": {"Ru51": "H66 1.88, 9 Ru at 2.57 to 2.72", "Ru55": "9 Ru at 2.58 to 2.73, Br65 2.59", "Ru56": "9 Ru at 2.58 to 2.73, Br65 2.59", "Ru60": "9 Ru at 2.58 to 2.73, Br65 2.59", "Ru62": "H66 1.90, 9 Ru at 2.59 to 2.73", "Ru63": "H66 1.91, 9 Ru at 2.59 to 2.73", "Br65": "Ru60 2.59, Ru55 2.59, Ru56 2.59", "H66": "Ru51 1.88, Ru62 1.90, Ru63 1.91"}, "bader_charges_e": {"Ru51": 0.05, "Ru55": 0.04, "Ru56": 0.04, "Ru60": 0.04, "Ru62": 0.03, "Ru63": 0.03, "Br65": -0.36, "H66": -0.29}, "work_function_eV": 4.98, "d_band_centres_from_the_fermi_level_eV": {"Ru51": -1.74, "Ru55": -1.76, "Ru56": -1.76, "Ru60": -1.76, "Ru62": -1.75, "Ru63": -1.75}, "dipole_e_Å": 0.1}, {"state": "the path's start", "is": "a minimum", "energy_eV": 0.0, "lengths_Å": {"H66–Br65": 4.78, "H66–Ru51": 1.88, "H66–Ru62": 1.9, "H66–Ru63": 1.91, "Br65–Ru55": 2.59, "Br65–Ru56": 2.59, "Br65–Ru60": 2.58}}, {"state": "saddle 1", "is": "a saddle", "energy_eV": 0.2, "lengths_Å": {"H66–Br65": 4.0, "H66–Ru51": 1.88, "H66–Ru62": 1.9, "H66–Ru63": 1.9, "Br65–Ru55": 2.54, "Br65–Ru56": 2.54, "Br65–Ru60": 3.23}, "angles_deg": {"Ru51–H66–Br65": 50, "Ru62–H66–Br65": 124, "Ru63–H66–Br65": 123, "Ru55–Br65–H66": 78, "Ru56–Br65–H66": 78, "Ru60–Br65–H66": 123}, "imaginary_wavenumber_per_cm": 60, "bonded_neighbours_Å": {"Ru51": "H66 1.88, 9 Ru at 2.59 to 2.73", "Ru55": "Br65 2.54, 9 Ru at 2.58 to 2.73", "Ru56": "Br65 2.54, 9 Ru at 2.58 to 2.72", "Ru60": "9 Ru at 2.54 to 2.73", "Ru62": "H66 1.90, 9 Ru at 2.59 to 2.73", "Ru63": "H66 1.90, 9 Ru at 2.58 to 2.73", "Br65": "Ru55 2.54, Ru56 2.54", "H66": "Ru51 1.88, Ru62 1.90, Ru63 1.90"}, "bader_charges_e": {"Ru51": 0.09, "Ru55": 0.05, "Ru56": 0.05, "Ru60": -0.01, "Ru62": 0.03, "Ru63": 0.03, "Br65": -0.38, "H66": -0.29}, "work_function_eV": 5.04, "dipole_e_Å": 0.07}, {"state": "intermediate 1", "is": "a minimum", "energy_eV": 0.09, "lengths_Å": {"H66–Br65": 3.39, "H66–Ru51": 1.88, "H66–Ru62": 1.89, "H66–Ru63": 1.9, "Br65–Ru55": 2.57, "Br65–Ru56": 2.57, "Br65–Ru60": 3.7}, "other_bonds_since_the_reactants": "Ru51–Br65 formed"}, {"state": "saddle 2", "is": "a saddle", "energy_eV": 0.29, "lengths_Å": {"H66–Br65": 3.16, "H66–Ru51": 1.9, "H66–Ru62": 1.86, "H66–Ru63": 1.9, "Br65–Ru55": 3.2, "Br65–Ru56": 2.51, "Br65–Ru60": 4.14}, "angles_deg": {"Ru51–H66–Br65": 54, "Ru62–H66–Br65": 138, "Ru63–H66–Br65": 113, "Ru55–Br65–H66": 85, "Ru56–Br65–H66": 98, "Ru60–Br65–H66": 121}, "imaginary_wavenumber_per_cm": 61, "bonded_neighbours_Å": {"Ru51": "H66 1.90, Br65 2.58, 9 Ru at 2.61 to 2.76", "Ru55": "9 Ru at 2.56 to 2.73", "Ru56": "Br65 2.51, 9 Ru at 2.57 to 2.72", "Ru60": "9 Ru at 2.55 to 2.73", "Ru62": "H66 1.86, 9 Ru at 2.58 to 2.74", "Ru63": "H66 1.90, 9 Ru at 2.58 to 2.76", "Br65": "Ru56 2.51, Ru51 2.58", "H66": "Ru62 1.86, Ru63 1.90, Ru51 1.90"}, "bader_charges_e": {"Ru51": 0.13, "Ru55": 0.0, "Ru56": 0.05, "Ru60": -0.05, "Ru62": 0.03, "Ru63": 0.03, "Br65": -0.37, "H66": -0.28}, "work_function_eV": 5.06, "dipole_e_Å": 0.06}, {"state": "intermediate 2", "is": "a minimum", "energy_eV": 0.12, "lengths_Å": {"H66–Br65": 3.08, "H66–Ru51": 1.92, "H66–Ru62": 1.84, "H66–Ru63": 1.9, "Br65–Ru55": 3.79, "Br65–Ru56": 2.55, "Br65–Ru60": 4.57}, "bonded_neighbours_Å": {"Ru51": "H66 1.92, 9 Ru at 2.61 to 2.76, Br65 2.64", "Ru55": "9 Ru at 2.56 to 2.74", "Ru56": "Br65 2.55, 9 Ru at 2.58 to 2.74", "Ru60": "9 Ru at 2.56 to 2.71", "Ru62": "H66 1.84, 9 Ru at 2.58 to 2.74", "Ru63": "H66 1.90, 9 Ru at 2.57 to 2.76", "Br65": "Ru56 2.55, Ru52 2.60, Ru51 2.64", "H66": "Ru62 1.84, Ru63 1.90, Ru51 1.92"}, "bader_charges_e": {"Ru51": 0.12, "Ru55": -0.04, "Ru56": 0.05, "Ru60": -0.06, "Ru62": 0.03, "Ru63": 0.04, "Br65": -0.36, "H66": -0.28}, "work_function_eV": 5.0, "dipole_e_Å": 0.1, "other_bonds_since_the_reactants": "Ru51–Br65 and Ru52–Br65 formed"}, {"state": "saddle 3", "is": "a saddle", "energy_eV": 2.43, "lengths_Å": {"H66–Br65": 1.46, "H66–Ru51": 2.93, "H66–Ru62": 2.87, "H66–Ru63": 2.91, "Br65–Ru55": 3.97, "Br65–Ru56": 3.97, "Br65–Ru60": 5.58}, "angles_deg": {"Ru51–H66–Br65": 65, "Ru62–H66–Br65": 113, "Ru63–H66–Br65": 111, "Ru55–Br65–H66": 121, "Ru56–Br65–H66": 123, "Ru60–Br65–H66": 142}, "imaginary_wavenumber_per_cm": 185, "stiff_vibrations_per_cm": [2146], "bonded_neighbours_Å": {"Ru51": "9 Ru at 2.60 to 2.73, Br65 2.65", "Ru55": "9 Ru at 2.55 to 2.73", "Ru56": "9 Ru at 2.55 to 2.73", "Ru60": "9 Ru at 2.57 to 2.70", "Ru62": "9 Ru at 2.55 to 2.73", "Ru63": "9 Ru at 2.55 to 2.73", "Br65": "H66 1.46, Ru51 2.65", "H66": "Br65 1.46"}, "bader_charges_e": {"Ru51": 0.01, "Ru55": -0.07, "Ru56": -0.07, "Ru60": -0.07, "Ru62": -0.09, "Ru63": -0.08, "Br65": -0.11, "H66": 0.16}, "work_function_eV": 4.7, "dipole_e_Å": 0.27}, {"state": "the path's end", "is": "a minimum", "energy_eV": 2.41, "lengths_Å": {"H66–Br65": 1.44, "H66–Ru51": 3.23, "H66–Ru62": 3.43, "H66–Ru63": 3.48, "Br65–Ru55": 3.77, "Br65–Ru56": 3.77, "Br65–Ru60": 5.31}, "stiff_vibrations_per_cm": [2405], "bonded_neighbours_Å": {"Ru51": "9 Ru at 2.60 to 2.73, Br65 2.62", "Ru55": "9 Ru at 2.55 to 2.73", "Ru56": "9 Ru at 2.55 to 2.73", "Ru60": "9 Ru at 2.57 to 2.71", "Ru62": "9 Ru at 2.55 to 2.73", "Ru63": "9 Ru at 2.55 to 2.73", "Br65": "H66 1.44, Ru51 2.62", "H66": "Br65 1.44"}, "bader_charges_e": {"Ru51": 0.0, "Ru55": -0.07, "Ru56": -0.07, "Ru60": -0.07, "Ru62": -0.08, "Ru63": -0.08, "Br65": -0.08, "H66": 0.15}, "work_function_eV": 4.56, "dipole_e_Å": 0.34, "other_bonds_since_the_reactants": "Ru51–Br65 formed"}, {"state": "the surface after the step", "is": "a minimum", "bonded_neighbours_Å": {"Ru51": "9 Ru at 2.57 to 2.70", "Ru55": "9 Ru at 2.57 to 2.70", "Ru56": "9 Ru at 2.57 to 2.70", "Ru60": "9 Ru at 2.57 to 2.70", "Ru62": "9 Ru at 2.57 to 2.70", "Ru63": "9 Ru at 2.57 to 2.70"}, "bader_charges_e": {"Ru51": -0.06, "Ru55": -0.06, "Ru56": -0.06, "Ru60": -0.06, "Ru62": -0.06, "Ru63": -0.06}, "work_function_eV": 5.15, "dipole_e_Å": 0.02}, {"state": "the leaving gas", "is": "a molecule of HBr", "lengths_Å": {"H66–Br65": 1.42}, "stiff_vibrations_per_cm": [2636], "bonded_neighbours_Å": {"Br65": "H66 1.42", "H66": "Br65 1.42"}, "bader_charges_e": {"Br65": -0.13, "H66": 0.13}, "homo_lumo_gap_eV": {"r²SCAN+rVV10": 6.8}}]}, "structures": {"about": "Positions in Å of the reacting groups and the atoms that hold them, with the vacuum along +z. The slab is periodic in its plane, so two bonded atoms may be printed a cell apart. The minima and saddles are r²SCAN+rVV10's.", "the path's start": "Ru51 -1.37 5.44 12.32; Ru55 1.35 5.44 12.31; Ru56 -0.01 7.79 12.31; Ru60 2.70 7.79 12.32; Ru62 -2.70 3.10 12.32; Ru63 -4.07 5.46 12.32; Br65 1.35 7.00 14.37; H66 -2.70 4.67 13.39", "saddle 1": "Ru51 -1.35 5.45 12.33; Ru55 1.35 5.44 12.31; Ru56 -0.01 7.80 12.31; Ru60 2.72 7.80 12.30; Ru62 -2.70 3.10 12.32; Ru63 -4.07 5.46 12.32; Br65 0.64 6.60 14.46; H66 -2.70 4.67 13.39", "saddle 2": "Ru51 -1.34 5.45 12.35; Ru55 1.36 5.44 12.31; Ru56 0.00 7.80 12.30; Ru60 2.72 7.80 12.30; Ru62 -2.72 3.09 12.32; Ru63 -4.09 5.45 12.32; Br65 -0.62 6.71 14.48; H66 -2.73 4.63 13.35", "saddle 3": "Ru51 -1.35 5.45 12.34; Ru55 1.37 5.46 12.30; Ru56 0.01 7.81 12.30; Ru60 2.69 7.79 12.30; Ru62 -2.71 3.09 12.30; Ru63 -4.08 5.45 12.30; Br65 -1.54 5.34 14.98; H66 -2.77 4.58 14.75", "the path's end": "Ru51 -1.36 5.45 12.35; Ru55 1.37 5.46 12.30; Ru56 0.02 7.81 12.30; Ru60 2.69 7.78 12.30; Ru62 -2.71 3.09 12.30; Ru63 -4.08 5.45 12.30; Br65 -1.29 5.49 14.97; H66 -2.47 4.74 15.30"}, "run_times": ["search for the lowest product with the learned potential PET-MAD and D3(BJ), 2 runs (66 atoms): 67 to 118 s each on 16 vCPUs (AMD EPYC, Intel Xeon).", "first guesses at the step's saddles with the learned potential PET-MAD and D3(BJ), 2 runs (66 atoms): 140 to 276 s each on 16 vCPUs (AMD EPYC).", "relaxations with a learned potential, and not DFT, 2 runs (64 to 66 atoms): 6 to 31 s each on one shared H100.", "checks of the proposed structures with the learned potential PET-MAD and D3(BJ), 2 runs (66 atoms): 12 to 28 s each on 8 vCPUs (AMD EPYC).", "r²SCAN+rVV10 relaxation in our DFT code, with the learned potential PET-MAD choosing the steps, 9 runs (64 to 66 atoms): 78 to 202 s each on 16 vCPUs (AMD EPYC, Intel Xeon).", "r²SCAN+rVV10 single point in our DFT code, with a search for lower electronic states, 16 runs (64 to 66 atoms): 392 to 1,755 s each on 16 vCPUs (AMD EPYC, Intel Xeon).", "r²SCAN+rVV10 relaxation of a molecule in our DFT code, with the learned potential PET-MAD choosing the steps, 2 runs (2 atoms): 24 to 43 s each on 8 vCPUs (Intel Xeon).", "r²SCAN+rVV10 single point of a molecule in our DFT code, with a search for lower electronic states, 2 runs (2 atoms): 29 to 39 s each on 8 vCPUs (AMD EPYC 9755, Intel Xeon).", "search for the step's paths with the learned potential PET-MAD and D3(BJ) (66 atoms): 1,033 s on 16 vCPUs (Intel Xeon).", "searches for saddles and their ends with a learned potential, and not DFT, 2 runs (66 atoms): 4 to 94 s each on one shared H100.", "r²SCAN+rVV10 search for saddles and their ends in our DFT code, with the learned potential PET-MAD choosing the steps (66 atoms): 8,371 s on 16 vCPUs (Intel Xeon).", "rev-vdW-DF2 single point of a molecule in our DFT code, with a search for lower electronic states (2 atoms): 21 s on 8 vCPUs (AMD EPYC 9755).", "RPBE single point of a molecule in our DFT code, with a search for lower electronic states (2 atoms): 9 s on 8 vCPUs (AMD EPYC 9755).", "rev-vdW-DF2 single point in our DFT code, with a search for lower electronic states, 2 runs (66 atoms): 464 to 712 s each on 16 vCPUs (Intel Xeon, Intel Xeon Platinum 8488C).", "RPBE single point in our DFT code, with a search for lower electronic states, 2 runs (66 atoms): 160 to 468 s each on 16 vCPUs (AMD EPYC, AMD EPYC 9755).", "rev-vdW-DF2 single points on 5 structures in our DFT code, with a search for lower electronic states (66 atoms): 1,894 s on 16 vCPUs (Intel Xeon).", "RPBE single points on 5 structures in our DFT code, with a search for lower electronic states (66 atoms): 1,120 s on 16 vCPUs (AMD EPYC).", "r²SCAN+rVV10 force constants by finite differences in our DFT code, 7 runs (64 to 66 atoms): 1,357 to 3,005 s each on 16 vCPUs (AMD EPYC, AMD EPYC 9755, Intel Xeon).", "r²SCAN+rVV10 force constants by finite differences in our DFT code (2 atoms): 45 s on 8 vCPUs (AMD EPYC 9755)."]}